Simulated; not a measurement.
{"formula": "Ca2Y", "space_group": "P-3m1", "property": "Bader charges", "method": {"name": "r²SCAN, with Bader's analysis of the density", "program": "our DFT code", "known_error": "In our tests on over 100 crystals, our DFT code's and VASP's mean charges of an element differed by 0.01 e in the median, and by about 0.3 e at most, in perchlorates, where our DFT code's match a calculation with all the electrons."}, "notes": ["A Bader charge is not an oxidation state: in a salt it's usually smaller, and in an alloy it also counts how the atoms share the space.", "Our own script averages the atoms' charges, and gives any maximum of the density on a bond between two like atoms of a non-metal or metalloid to those atoms.", "Electrons between the atoms, as in an electride, count as an atom's unless the density has a maximum there.", "The remaining notes are on the crystal's structure and ground state.", "r²SCAN can give a metal moments that are too large, or that the real one lacks, and can choose the wrong order."], "caution": "The crystal's structure or ground state is in some doubt; see the notes after the results.", "values": {"mean_charges_e": {"Ca": 0.74, "Y": -1.48}, "mean_basin_volumes_Å3": {"Ca": 27.3, "Y": 63.4}}, "structure": {"cell": {"a": 3.792, "c": 9.474}, "sites": [["Ca", "2d", "1/3", "2/3", 0.3235], ["Y", "1a", 0, 0, 0]], "relaxed_in": "r²SCAN", "starting_structure": "a calculated one from the Alexandria database"}, "ground_state": {"method": "r²SCAN", "program": "our DFT code", "energy_above_hull_meV_per_atom": 93, "magnetic_order": "antiferromagnetic", "kind_of_order_is_decided_in_this_method": false}, "notes_on_the_results": {"notes": ["The remaining notes are on the crystal's structure and ground state.", "Another structure of this formula, one built by analogy in space group P-3m1 too but with its atoms arranged differently, lies 53 meV per atom below the crystal.", "The magnetic order is undecided, since the lowest states are too close to rank with confidence."]}, "run_times": {"this_property": ["Our DFT code, r²SCAN single point with Bader charges (6 atoms, 972 k-points, spin-polarised): 45 s on 16 vCPUs (Intel Xeon)."]}}